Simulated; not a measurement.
{"formula": "ThFeAsN", "space_group": "P4/nmm", "property": "refractive index and optical absorption", "method": {"name": "r²SCAN by independent particles, moved to HSE06's gap, without excitons, local fields, phonons or spin–orbit coupling", "program": "dft", "known_error": "We have no test on magnets, and in our tests on 54 other crystals with direct gaps over 1.2 eV, it missed the refractive index measured below the gap by 3% on average."}, "notes": ["In a magnet one shift for all transitions is crude, and those within an ion's own shell, which colour many such crystals, are missing. Its magnetic order, with its orbitals, has less symmetry than the given structure, and so adds to any difference between polarisations. Domains, or warmth, would average that part out.", "HSE06 can open a false gap in a magnetic chalcogenide, pnictide or intermetallic compound of V, Cr, Fe, Co or Ni that is really a metal, or make a real gap far too wide: in one of our tests three times the measured one.", "The onsets share the error of HSE06's gap. In our tests on 44 magnetic insulators of 3d metals, HSE06 missed the measured gap, mostly an edge of absorption, by 0.7 eV on average, and was usually too wide.", "The remaining notes are on the crystal's structure and ground state.", "In square sheets of Fe in tetrahedra, r²SCAN gives moments that are too large, and often a gap. Real crystals with such sheets are mostly metals, with smaller moments or, as in FeSe and LiFeAs, no magnetic order.", "r²SCAN can choose the wrong magnetic order, or give one to a crystal that really has none."], "caution": "Some of these results are doubtful; see the notes after them.", "values": {"refractive_index_at_long_wavelengths": 3.61, "electronic_permittivity": 13.1, "refractive_index_at_589_nm": 4.57, "refractive_index_at_589_nm_by_polarisation": {"across c": 4.96, "along c": 3.77}, "birefringence_at_long_wavelengths": 0.747, "birefringence_at_589_nm": 1.625, "abbe_number": null, "onset_of_direct_absorption_at_1_per_μm_eV": 1.02, "onset_above_band_gap_eV": 0.0, "onset_of_direct_absorption_at_10_per_μm_eV": 1.78, "direct_absorption_at_589_nm_per_μm": 29, "efficiency_of_an_ideal_solar_cell_0.5_μm_thick_by_direct_absorption_percent": 31.5}, "structure": {"origin_choice": 2, "cell": {"a": 4.059, "c": 8.803}, "sites": [["Th", "2c", 0.25, 0.25, 0.3683], ["Fe", "2a", 0.75, 0.25, 0], ["As", "2c", 0.25, 0.25, 0.8445], ["N", "2b", 0.75, 0.25, 0.5]], "relaxed_in": "r²SCAN", "starting_structure": "a calculated one from the Open Quantum Materials Database"}, "ground_state": {"method": "r²SCAN", "program": "dft", "energy_above_hull_meV_per_atom": 0, "magnetic_order": "antiferromagnetic"}, "notes_on_the_results": {"notes": ["Every transition is moved up by 0.50 eV, which makes the least direct gap 1.02 eV, as in HSE06. That is also its band gap.", "The transition across r²SCAN's least direct gap is weak: its Kane energy 2|p|²/m is 0.32 eV, as a mean over polarisations (0.49 across c and 0.00 along c). The first transition at that point whose mean Kane energy is 1 eV or more lies 1.95 eV higher.", "Some polarisation reaches 1 per μm at 1.02 eV, and at 1.50 eV all of them do, a spread of 0.48 eV. By axis, it is first reached at 1.02 eV across c and 1.50 eV along c.", "Up to 8 eV, the mean ε₂, smoothed, has peaks of 14 at 2.5 eV and 12 at 5.4 eV.", "Light of 589 nm lies above the direct gap, so the index there is the real part of a complex one, which we haven't tested and which can change fast with the wavelength. The mean index doesn't rise from 656 nm to 486, where it is 4.51 and 3.80, so it has no Abbe number.", "Sunlight (AM1.5G) offers 47.1 mA/cm² above the band gap of 1.02 eV, of which a film 500 nm thick on a mirror, with no reflection at its front, absorbs 46.8. With only the radiative loss of a perfect absorber with that gap, a film's efficiency would be 31.5%.", "The order of its spins splits polarisations that the given structure makes alike, so the spread of the onsets is unsure, and the birefringence may owe something to that order.", "The remaining notes are on the crystal's structure and ground state.", "In its magnetic order, a distortion strains the crystal by up to 0.8%, which is averaged out in the structure that is given."]}, "run_times": {"this_property": ["HSE06 single point with band energies (16 atoms, 32 k-points, bands at 5 k-points, spin-polarised): 83 s on 16 vCPUs (AMD EPYC).", "r²SCAN single point with independent-particle optics, 2 runs (16 atoms, 147 k-points, spin-polarised): 41 s (1 k-point for the optics, 91 empty bands) and 14 min (126 empty bands) on 16 vCPUs (AMD EPYC).", "Together these used 4.4 vCPU-hours."]}}